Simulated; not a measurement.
{"formula": "Fe2As", "space_group": "P4/nmm", "property": "the elastic constants, and the bulk, shear and Young's moduli", "method": {"name": "small strains, starting from the crystal as relaxed in revPBE+D3", "program": "our DFT code", "run_in": "revPBE+D3", "as_run": ["Our DFT code strained the relaxed crystal, in revPBE+D3."], "in_general": "The cell is strained slightly along each independent direction, its atoms are relaxed, and the elastic constants are read from the stresses, in the ground state's own method and magnetic order. The moduli are Hill's means for a dense polycrystal at 0 K. They say how a perfect crystal gives at first, and nothing of when it yields or breaks. Our DFT code, VASP or ABINIT gives the forces and stresses, and our own scripts fit the constants to them. Outside our DFT code they also relax the atoms, and they correct VASP's stress for its cutoff."}, "notes": ["Our DFT code strained the relaxed crystal, in revPBE+D3."], "values": {"bulk_modulus_in_GPa": 169, "shear_modulus_in_GPa": 37, "Young's_modulus_in_GPa": 104}, "structure": {"origin_choice": 2, "cell": {"a": 3.53, "c": 5.846}, "sites": [["Fe", "2a", 0.75, 0.25, 0], ["Fe", "2c", 0.25, 0.25, 0.333], ["As", "2c", 0.25, 0.25, 0.7293]], "relaxed_in": "revPBE+D3", "starting_structure": "a measured one from the Crystallography Open Database"}, "notes_on_the_results": {"notes": ["Elastic constants in GPa (atoms relaxed under strains of about 2%, x along a and y in the plane of a and b): C₁₁ = 212, C₁₂ = 123, C₁₃ = 148, C₃₃ = 292, C₄₄ = 20.4, C₆₆ = 70.1.", "A polycrystal, by Hill's mean: bulk modulus 169 GPa, shear modulus 37.3 GPa, Young's modulus 104 GPa, Poisson's ratio 0.40."]}, "run_times": {"this_calculation": ["Our DFT code, revPBE+D3 relaxation in a fixed cell for the elastic constants, 5 runs (12 atoms, 2,166 k-points, spin-polarised): from 1.9 min (3 steps) to 8.8 min (6 steps) on 16 vCPUs, summing to 21 min."]}}